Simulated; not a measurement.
{"fragment": "HCO", "formula": "CHO", "face": "C49-TiSi₂(021)", "about": "Part of a network of reactions for the thermal atomic layer deposition of TiSi2 on itself. The slab was cut from the crystal at rev-vdW-DF2's lattice (a = 3.537, b = 13.585, c = 3.572 Å), and is 8.6 Å thick, with its lowest 56% of atoms held and Si outermost. In rev-vdW-DF2 it had the lowest surface energy, by only 0.1%, of 34 endings of 9 low-index faces that aren't polar, each in its smallest cell, at chemical potentials midway between those of the film's equilibria with its two neighbouring solids. In rev-vdW-DF2's tests of this slab with Cl, CO and an adatom, a finer k-mesh than the energies' moved an energy of adsorption by up to 0.010 eV (0.7%), a wider cell (where the site was the same) by 0.01 eV (0.8%), and more held layers by 0.04 eV (3.3%), where the percentages are of those energies' mean size. By rev-vdW-DF2's static energies this ending would take up more Si even at the film's Si-poor limit, so a lone fragment here binds to a face that would probably be partly covered. The solid TiSi2 of a cycle's reactions is the usual form, against which this one's static energy is -0.015 eV an atom in rev-vdW-DF2. The film is taken to be this form of the crystal, though it may grow in another, or be amorphous.", "method": "Plane-wave PAW DFT. rev-vdW-DF2 made the structures and vibrations, from starts that learned potentials proposed, and r²SCAN+rVV10, optB88-vdW and RPBE are single points on those structures. optB88-vdW is close kin to rev-vdW-DF2, so their agreement shows little, and RPBE has no dispersion, so it binds large fragments too weakly. A star marks what is adsorbed. Each fragment is alone in its cell on a clean face, where a film that grows is crowded and rough. Energies are electronic, with no zero-point energy unless they say so. The slab is Ti30Si60, with its lowest 50 atoms held, in a cell of 1.36 nm² by 25 Å, with a dipole correction. Its k-mesh is 2×2 shifted for structures and 3×3 for energies, which are extrapolated from a Gaussian smearing of 0.2 eV. Each energy had a search for lower electronic states. rev-vdW-DF2's also tested for a magnet, and the other methods have spin only where it found one. Free molecules and solids were relaxed in rev-vdW-DF2 too, in cells and meshes of their own, and each method has one cutoff for them and the slab. Atoms count as bonded within 1.22 times the sum of their covalent radii plus 0.1 Å, and hollows of different stacking aren't told apart. Wavenumbers are with the slab held still, so by the reduced mass the stretch of a bond to one of its atoms is too low, by up to about half where that atom is much the lighter.", "search": "The learned potential PET-MAD relaxed 40 starts, which were made by docking it at random sites. It then tried 16 changes to the lowest. Another learned potential relaxed 96 more starts. DFT relaxed 5 of the proposed structures.", "known_errors": ["Against 9 binding energies of H, O and small molecules on Ru, Rh and Ir, derived from measurements, the mean absolute error was 0.33 eV (29% of the mean size) in rev-vdW-DF2, 0.49 (43%) in r²SCAN+rVV10, 0.33 (29%) in optB88-vdW and 0.29 (25%) in RPBE. In rev-vdW-DF2, all of them were too strong. RPBE's error is mostly that of NH₃ and two alkanes, which it binds too weakly or not at all. In rev-vdW-DF2, 7 differences between them of over 0.2 eV (0.61 on average) were 25% off, and 100% had the right sign. So rev-vdW-DF2 missed our pass mark (0.2 eV and 25%, with differences under 50% off and 85% right in sign). Trends between faces are barely tested. No measured case had a halogen, a precursor or a large ligand, or was on Mo or a compound.", "A random 75 early fragments were searched again, about three times as hard and from another seed. In rev-vdW-DF2 that found a state over 0.1 eV lower (3% of a mean formation energy) in 6 of them, by at most 0.8 eV. The larger ones among them had had about 50 to 65 starts on PET-MAD, where later ones have 112."], "first_starts_that_became_something_else_on_PET-MAD": {"CO* + H*": 1}, "formation_energy_eV": {"reaction": "CH4(g) + H2O(g) → HCO* + 2.5 H2(g)", "rev-vdW-DF2": 1.26, "r²SCAN+rVV10": 1.45, "optB88-vdW": 1.18, "RPBE": 1.89, "range": "0.71 eV, 49% of their mean size (0.27 eV without RPBE)", "signs": "agree"}, "in_rev-vdW-DF2": {"bonded": "C to 1 Si; O to 1 Ti", "bonds_to_the_slab_Å": {"C1–Si(s)": [1.87], "O3–Ti(s)": [2.08]}, "own_bonds_Å": {"C1–H2": 1.11, "C1–O3": 1.26}, "bader_charge_e": -0.92, "bader_charges_e": {"C1": 0.14, "H2": 0.06, "O3": -1.13}, "work_function_eV": {"clean": 4.95, "with_it": 4.76}, "d_band_centre_of_the_bonded_atoms_when_clean_eV": 1.01, "largest_move_of_a_slab_atom_Å": 0.43, "poses_and_their_eV_above_it_on_the_structures_mesh": [["C to 1 Si; O to 1 Ti", 0.0], ["C to 2 Si and 1 Ti; O to 1 Si and 1 Ti", 0.11], ["C to 1 Si and 1 Ti; O to 1 Si and 1 Ti", 0.23], ["C to 1 Si and 2 Ti; O to 1 Si and 1 Ti", 0.27], ["C to 2 Si and 1 Ti; O to 1 Si", 0.46]], "structure_Å": "C1 0.00 0.00 1.19; H2 -0.26 -0.30 2.22; O3 0.82 0.95 1.04; Si(s) -0.66 -0.76 -0.39; Ti(s) 1.31 1.51 -0.91"}, "run_times": ["a search for a fragment's poses with the learned potential PET-MAD (93 atoms): 193 s on 16 vCPUs (Intel Xeon).", "relaxations with a learned potential, and not DFT (93 atoms): 20 s on one shared H100.", "rev-vdW-DF2 relaxation of a slab, 6 runs (90 to 93 atoms): 52 to 123 s each on 16 vCPUs (AMD EPYC, Intel Xeon).", "rev-vdW-DF2 single point on a slab, with a search for lower electronic states, 3 runs (90 to 93 atoms): 31 to 283 s each on 16 vCPUs (AMD EPYC, Intel Xeon).", "r²SCAN+rVV10 single point on a slab, with a search for lower electronic states, 2 runs (90 to 93 atoms): 119 to 269 s each on 16 vCPUs (AMD EPYC, Intel Xeon).", "optB88-vdW single point on a slab, with a search for lower electronic states, 2 runs (90 to 93 atoms): 33 to 85 s each on 16 vCPUs (AMD EPYC, Intel Xeon).", "RPBE single point on a slab, with a search for lower electronic states, 2 runs (90 to 93 atoms): 37 to 44 s each on 16 vCPUs (AMD EPYC).", "rev-vdW-DF2 force constants of an adsorbate by finite differences in the DFT code (93 atoms): 787 s on 16 vCPUs (Intel Xeon)."]}